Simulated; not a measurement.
{"formula": "Li8Bi2PdO10", "space_group": "C2/m", "property": "elastic stiffness", "method": {"name": "r²SCAN, from the stresses under strains of about 1% with the atoms relaxed, at 0 K", "program": "dft", "known_error": "In our tests of r²SCAN on semiconductors and insulators without moments, the bulk modulus was typically 6% from the measured one (167 crystals), and the shear modulus 4%, mostly too high (57)."}, "notes": ["The constants are the independent ones, in Voigt's notation, with x along a and y in the plane of a and b.", "The first three moduli are a polycrystal's, as Hill's means of Reuss's and Voigt's bounds, and they give the sound speeds and the Debye temperature. The hydrostatic bulk modulus is a single crystal's, in the limit of zero pressure. The minimum conductivity is Cahill's estimate of what vibrations alone would carry in the same solid fully disordered, at high temperature, and isn't the crystal's.", "An elastically stable crystal can still have unstable vibrations.", "The values leave out spin–orbit coupling.", "The remaining notes are on the crystal's structure and ground state.", "In our tests on compounds of Rh, Ir, Pd, Pt or Au with oxygen or a halogen, the gap in r²SCAN was typically 30 to 50% narrower than HSE06's, which may itself be too wide."], "values": {"bulk_modulus_GPa": 82.3, "shear_modulus_GPa": 58.8, "young_modulus_GPa": 142, "poisson_ratio": 0.21, "elastically_stable": true, "elastic_constants_GPa": {"C11": 135, "C12": 45.5, "C13": 36.8, "C22": 204, "C23": 41.1, "C33": 166, "C44": 56.6, "C55": 50.7, "C66": 69.8, "C15": -13.6, "C25": -1.8, "C35": 18.3, "C46": -3.8}, "density_g_per_cm3": 5.68, "hydrostatic_bulk_modulus_GPa": 81.0, "bulk_modulus_bounds_GPa": [81.0, 83.5], "shear_modulus_bounds_GPa": [56.8, 60.9], "universal_anisotropy_index": 0.39, "bulk_over_shear_modulus": 1.4, "young_moduli_along_x_y_z_GPa": [114, 184, 142], "linear_compressibilities_along_x_y_z_per_TPa": [5.33, 2.88, 4.13], "longitudinal_sound_speed_km_per_s": 5.32, "transverse_sound_speed_km_per_s": 3.22, "mean_sound_speed_km_per_s": 3.56, "debye_temperature_K": 487, "minimum_lattice_thermal_conductivity_W_per_m_K": 1.4}, "structure": {"cell": {"a": 9.665, "b": 4.212, "c": 11.031, "beta": 105.58}, "sites": [["Li", "4i", 0.0831, 0, 0.613], ["Li", "4i", 0.2484, 0, 0.907], ["Li", "4i", 0.3798, 0, 0.5391], ["Li", "4i", 0.4513, 0, 0.1972], ["Bi", "4i", 0.1834, 0, 0.2804], ["Pd", "2a", 0, 0, 0], ["O", "4i", 0.0362, 0, 0.8299], ["O", "4i", 0.1293, 0, 0.4463], ["O", "4i", 0.2121, 0, 0.0917], ["O", "4i", 0.326, 0, 0.7389], ["O", "4i", 0.4002, 0, 0.3592]], "relaxed_in": "r²SCAN", "starting_structure": "a measured one from the Crystallography Open Database"}, "ground_state": {"method": "r²SCAN", "program": "dft", "energy_above_hull_meV_per_atom": 0, "magnetic_order": "none"}, "run_times": {"this_property": ["r²SCAN relaxation in a fixed cell for the elastic constants, 9 runs (21 atoms, 108 k-points): from 12 s (2 steps) to 34 s (5 steps) on 16 vCPUs (AMD EPYC), summing to 3.2 min."]}}